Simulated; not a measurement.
{"formula": "Ni3OF5", "space_group": "Pmn2_1", "property": "relaxed structure and formation energy", "method": {"name": "r²SCAN+U (U = 2.4 eV on Ni)", "program": "dft", "known_error": "On oxides and halides with a U in our tests, it missed measured formation enthalpies by 0.03 eV per atom and volumes by 1% on average. Its competing phases and elements may have used any of our builds. Put on one zero, their energies agreed within 0.13 meV per atom in nine of ten, but about one magnetic run in fifty ended in another state."}, "notes": ["A learned potential took the relaxation's first steps, and DFT finished it. No distortion of lower symmetry was looked for, except any that an order of spins or orbitals brings, so the crystal may be unstable against one.", "The hull is built from a list of measured and predicted phases of these elements, in the same method. Most of those were relaxed by a learned potential and then loosely by DFT, which in a few left the potential's cell as it was.", "The energies of the metals with a U, and of O₂, F₂ and Cl₂, each have a shift that is fitted to measured formation enthalpies.", "In our tests on fluorides of Cr and Co, the method favoured the metal's higher valence by about 0.2 eV per metal atom, which bears on the energy above the hull.", "A label such as Ni1 counts that element's sites, in the structure's order.", "The formation energy is relative to Ni's fitted energy, O₂'s fitted energy and F₂'s fitted energy.", "Its gap is called direct or indirect in the zone of the magnetic cell, which is twice as large as the crystal's primitive cell and folds its bands.", "In our tests on five chlorides and bromides, the gap in r²SCAN with a U was up to 1.5 eV too narrow. We have tested no fluoride, whose gap may be several eV too narrow.", "r²SCAN+U can choose the wrong magnetic order, or give one to a crystal that really has none."], "caution": "Some of these results are doubtful; see the notes after them.", "structure": {"cell": {"a": 9.191, "b": 4.644, "c": 4.648}, "sites": [["Ni", "2a", 0, 0.2329, 0], ["Ni", "4b", 0.162, 0.7521, 0.4792], ["O", "2a", 0, 0.9396, 0.2923], ["F", "2a", 0, 0.5389, 0.6892], ["F", "4b", 0.1674, 0.0483, 0.7908], ["F", "4b", 0.1692, 0.4421, 0.1808]], "relaxed_in": "r²SCAN+U (U = 2.4 eV on Ni)", "before_relaxation": {"source": "a calculated one from the Alexandria database", "space_group": "Pmn2_1", "cell": {"a": 9.287, "b": 4.698, "c": 4.697}, "sites": [["Ni", "2a", 0, 0.2355, 0], ["Ni", "4b", 0.1627, 0.7522, 0.4817], ["O", "2a", 0, 0.9397, 0.293], ["F", "2a", 0, 0.5429, 0.6918], ["F", "4b", 0.1668, 0.0506, 0.7914], ["F", "4b", 0.1687, 0.4412, 0.1841]]}}, "values": {"formation_energy_eV_per_atom": -1.996, "energy_above_hull_meV_per_atom": 67, "band_gap_eV": 1.3, "gap_is_direct": false, "least_direct_gap_eV": 1.35, "density_g_per_cm3": 4.8, "volume_Å3_per_atom": 11.02, "magnetic_order": "antiferromagnetic", "kind_of_order_is_decided_in_this_method": true, "net_moment_μB_per_formula_unit": 0.0, "dimensions_of_bonding": 3, "is_polar": true, "nearest_neighbours_Å": {"Ni–O": 1.92, "Ni–F": 2.0}, "neighbours": {"Ni1": "1 O at 1.92 Å and 5 F (2 at 2.01, 2 at 2.02 and 1 at 2.03 Å) [NiOF₅ octahedron, angles 79 to 101°]", "Ni2": "1 O at 1.93 Å and 5 F (2 at 2.00, 2 at 2.02 and 1 at 2.04 Å) [NiOF₅ octahedron, angles 79 to 101°]", "O": "3 Ni (1 at 1.92 and 2 at 1.93 Å)", "F1": "3 Ni (1 at 2.03 and 2 at 2.04 Å)", "F2": "3 Ni (1 at 2.00, 1 at 2.01 and 1 at 2.02 Å)", "F3": "3 Ni (1 at 2.00 and 2 at 2.02 Å)"}, "shortest_distances_of_other_pairs_Å": {"Ni–Ni": 2.98}, "lowest_mixture_of_other_formulas": [{"formula": "NiF2", "space_group": "P4_2/mnm", "share_of_atoms": 0.833, "formation_energy_eV_per_atom": -2.309, "structure_is_from": "the Materials Project"}, {"formula": "Ni7O8", "space_group": "Fm-3m", "share_of_atoms": 0.119, "formation_energy_eV_per_atom": -1.166, "structure_is_from": "our own calculations"}, {"formula": "O2", "share_of_atoms": 0.048}], "energy_above_that_mixture_meV_per_atom": 67}, "notes_on_the_results": {"notes": ["Through its 1 O and 5 F, each Ni shares edges with 2 Ni, and corners with 8 Ni (Ni–O/F–Ni 128 to 133°).", "Another structure of this formula, one from the Materials Project in space group Amm2, lies 1 meV per atom above the crystal, which counts as a tie, and has nearly the same volume.", "A non-collinear magnetic order, of which none was calculated, is likely to be lower.", "Occupations of the d shells' natural orbitals, out of 1 for each spin, with U = 2.4 eV on Ni: Ni1, majority 1.00 × 5 and minority 1.00 × 2, 0.92, 0.14, 0.10; Ni2, majority 1.00 × 5 and minority 1.00 × 2, 0.93, 0.14, 0.10."]}, "run_times": {"relaxation_and_ground_state": ["The learned potential PET-OMat, first guess at the structure, which DFT may not use (18 atoms): 7 s on 4 vCPUs (AMD EPYC).", "r²SCAN+U single point, 15 runs: from 13 s (18 atoms, 48 k-points, spin-polarised, light settings) to 40 s (36 atoms, 24 k-points, spin-polarised, light settings) on 4 vCPUs (AMD EPYC), summing to 6.0 min.", "r²SCAN+U single point, 11 runs (spin-polarised): from 9 s (18 atoms, 48 k-points, light settings) to 32 s (36 atoms, 90 k-points) on 16 vCPUs (AMD EPYC), summing to 2.9 min.", "r²SCAN+U relaxation, 3 runs (18 atoms, 48 k-points, spin-polarised, 5 steps): 15 to 21 s each on 16 vCPUs (AMD EPYC), summing to 56 s.", "r²SCAN+U single point with band energies, 2 runs (36 atoms, 90 k-points, spin-polarised): 60 s (bands at 27 k-points) and 72 s (bands at 53 k-points) on 16 vCPUs (AMD EPYC).", "Together these used 2.0 vCPU-hours."]}}